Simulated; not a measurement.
{"formula": "Rb8Au2O3", "space_group": "C2/m", "property": "relaxed structure and formation energy", "method": {"name": "r²SCAN+rVV10", "program": "our DFT code"}, "notes": ["A learned potential took the relaxation's first steps, and DFT finished it. No distortion of lower symmetry was looked for, except any that an order of spins or orbitals brings, so the crystal may be unstable against one.", "The values with spin–orbit coupling rest on a further run, with no atom moved. All the others leave it out. In our tests on six compounds, our DFT code and VASP differed by 0.01 eV per atom on average in the coupling's effect on the formation energy.", "The hull is built from a list of measured and predicted phases of these elements, in the same method. Most of those were relaxed by a learned potential and then loosely by DFT, which in a few left the potential's cell as it was.", "In our tests the cohesive energies of 22 transition metals missed by 0.4 eV per atom on average, and a compound carries its elements' errors in proportion.", "A label such as Rb1 counts that element's sites, in the structure's order.", "The formation energy is relative to bcc Rb, fcc Au and O₂ molecules.", "Our list of phases has no other structure of this formula, so none was compared."], "caution": "Some of these results are doubtful; see the notes after them.", "values": {"formation_energy_eV_per_atom": -0.806, "energy_above_hull_meV_per_atom": 51, "cohesive_energy_eV_per_atom": 2.56, "band_gap_eV": 0.94, "gap_is_direct": false, "least_direct_gap_eV": 0.98, "density_g_per_cm3": 4.11, "volume_Å3_per_atom": 35.0, "magnetic_order": "none", "formation_energy_with_spin_orbit_eV_per_atom": -0.786, "band_gap_with_spin_orbit_eV": 0.9, "least_direct_gap_with_spin_orbit_eV": 0.95, "dimensions_of_bonding": 3, "is_polar": false, "nearest_neighbours_Å": {"Rb–O": 2.67, "Rb–Au": 3.39}, "neighbours": {"Rb1": "3 O (1 at 2.77 and 2 at 2.84 Å) and 1 Au at 3.49 Å [RbO₃, with angles of 96 and 99°]", "Rb2": "2 O at 2.70 Å (97° apart) and 1 Au at 3.47 Å", "Rb3": "2 O at 2.67 and 2.70 Å (102° apart) and 2 Au at 3.39 and 3.50 Å", "Au": "6 Rb at 3.39 to 3.50 Å [distorted trigonal prism]", "O1": "6 Rb (4 at 2.67 and 2 at 2.77 Å) [ORb₆ octahedron, angles 81 to 99°]", "O2": "6 Rb (4 at 2.70 and 2 at 2.84 Å) [ORb₆ octahedron, angles 79 to 105°]"}, "shortest_distances_of_other_pairs_Å": {"Rb–Rb": 3.55}, "lowest_mixture_of_other_formulas": [{"formula": "Rb2O", "space_group": "Fm-3m", "share_of_atoms": 0.692, "formation_energy_eV_per_atom": -1.123, "structure_is_from": "the Materials Project"}, {"formula": "RbAu", "space_group": "Cmcm", "share_of_atoms": 0.308, "formation_energy_eV_per_atom": -0.26, "structure_is_from": "Alexandria"}], "energy_above_that_mixture_meV_per_atom": 51}, "structure": {"cell": {"a": 16.044, "b": 8.379, "c": 7.141, "beta": 108.56}, "sites": [["Rb", "4i", 0.0922, 0, 0.3997], ["Rb", "4i", 0.3878, 0, 0.4978], ["Rb", "8j", 0.0948, 0.2184, 0.8847], ["Au", "4i", 0.2718, 0, 0.8329], ["O", "2a", 0, 0, 0], ["O", "4h", 0, 0.259, 0.5]], "relaxed_in": "r²SCAN+rVV10", "before_relaxation": {"source": "a calculated one from the Alexandria database", "space_group": "C2/m", "cell": {"a": 16.704, "b": 8.67, "c": 7.341, "beta": 109.11}, "sites": [["Rb", "4i", 0.0894, 0, 0.398], ["Rb", "4i", 0.3959, 0, 0.5176], ["Rb", "8j", 0.0939, 0.2152, 0.8828], ["Au", "4i", 0.2736, 0, 0.8337], ["O", "2a", 0, 0, 0], ["O", "4h", 0, 0.259, 0.5]]}}, "notes_on_the_results": {"notes": ["The RbAu in the mixture lies 20 meV per atom below a measured form, which is in space group Pm-3m (COD 1517938).", "The relaxed crystal is itself among the listed phases, one from Alexandria.", "No moments survive from a start with parallel spins.", "The band gap is indirect, from the zone-boundary point k = (0.5, 0.5, 0) to the zone-boundary point k = (1, 0, 0). The least direct gap lies at the zone-boundary point k = (1, 0, 0). Here k is in the reciprocal axes of the conventional cell.", "In our tests on compounds of Rh, Ir, Pd, Pt or Au with oxygen or a halogen, so narrow a gap in r²SCAN+rVV10 was typically 45 to 65% narrower than HSE06's, which may itself be too wide."], "on_the_method": {"known_error": "On compounds with a large volume per atom in our tests, it missed measured formation enthalpies by 0.06 eV per atom and volumes by 1.7% on average. Its competing phases and elements may have used any of our builds. Put on one zero, their energies agreed within 0.13 meV per atom in nine of ten, but about one magnetic run in fifty ended in another state."}}, "run_times": {"relaxation_and_ground_state": ["The learned potential PET-MAD, first guess at the structure, which DFT may not use (13 atoms): 10 s on 4 vCPUs (AMD EPYC).", "Our DFT code, r²SCAN+rVV10 single point, 2 runs (13 atoms): 10 s (16 k-points) and 20 s (24 k-points, spin-polarised) on 4 vCPUs (Intel Xeon).", "Our DFT code, r²SCAN+rVV10 single point (13 atoms, 128 k-points): 12 s on 16 vCPUs (Intel Xeon).", "Our DFT code, r²SCAN+rVV10 relaxation, 2 runs (13 atoms): 12 s (48 k-points, 7 steps) and 14 s (100 k-points, 2 steps) on 16 vCPUs (Intel Xeon).", "Our DFT code, r²SCAN+rVV10 single point with band energies, 3 runs (13 atoms, 24 k-points): from 6 s (bands at 34 k-points) to 16 s (bands at 78 k-points) on 16 vCPUs, summing to 29 s.", "Our DFT code, r²SCAN+rVV10+SOC single point with band energies (13 atoms, 16 k-points, bands at 12 k-points): 27 s on 16 vCPUs (Intel Xeon).", "Together these used 28 vCPU-minutes."]}}